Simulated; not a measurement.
{"material": "amorphous Ta₃₉Ti₂₉B₂₄Nb₈", "nominal_atomic_percent": {"B": 24.0, "Nb": 8.0, "Ta": 39.0, "Ti": 29.0}, "how_its_cells_were_made": "The learned potential PET-MAD-S 1.6 cooled 6 melts of about 100 atoms (starting temperature 4400 to 4500 K) at 120 K/ps, with its pressure corrected to DFT's, to 45% of their starting temperature, and then to 300 K in a few ps. VASP, in r²SCAN at one k-point, without spin, then relaxed each glass's atoms and volume at 0 K. So fast a quench leaves more disorder than a real glass has, and the composition may really crystallise or unmix.", "cell": "Number 2 of 6. One cell's values scatter about the glass's.", "atoms_in_the_cell": {"B": 24, "Nb": 8, "Ta": 40, "Ti": 29}, "structure": {"method": "A learned potential's quench, relaxed in r²SCAN by VASP.", "cubic_cell_side_angstrom": 11.502, "positions_angstrom": {"B": [[9.15, 10.52, 11.06], [1.13, 0.87, 6.23], [6.36, 3.95, 11.39], [10.54, 10.29, 7.7], [4.7, 10.05, 5.99], [4.26, 11.15, 0.09], [1.07, 3.84, 5.37], [5.23, 11.29, 4.84], [10.75, 4.67, 1.49], [11.43, 6.34, 1.36], [1.05, 9.11, 2.42], [4.11, 10.7, 7.71], [7.43, 10.95, 11.0], [8.39, 4.65, 7.2], [11.31, 1.06, 0.14], [11.42, 7.86, 2.19], [4.16, 1.27, 10.87], [7.86, 5.04, 3.34], [8.01, 9.27, 10.98], [2.14, 7.6, 9.29], [10.57, 6.4, 5.52], [7.71, 2.86, 11.47], [9.1, 2.0, 5.11], [7.4, 9.33, 6.82]], "Nb": [[5.7, 9.2, 11.46], [7.44, 7.12, 7.79], [3.46, 4.17, 8.68], [1.11, 5.53, 9.29], [2.27, 2.18, 4.21], [1.89, 0.12, 11.02], [8.29, 5.09, 0.93], [0.81, 4.86, 3.42]], "Ta": [[0.87, 7.94, 11.27], [5.55, 11.36, 9.59], [9.01, 1.0, 0.91], [0.3, 10.42, 5.61], [1.41, 4.79, 0.4], [1.42, 2.77, 7.22], [0.53, 2.41, 1.76], [1.08, 5.75, 6.59], [7.18, 3.42, 5.0], [3.99, 3.61, 11.37], [1.05, 2.42, 10.03], [1.3, 11.1, 8.19], [3.24, 9.53, 9.66], [6.14, 1.09, 0.58], [9.51, 7.95, 0.86], [9.99, 9.28, 3.4], [9.95, 6.24, 3.28], [2.23, 7.07, 2.16], [6.99, 9.71, 4.59], [8.05, 4.36, 9.54], [6.46, 3.34, 2.21], [10.0, 6.25, 7.86], [3.52, 4.4, 2.5], [2.82, 8.97, 6.69], [3.46, 4.23, 5.7], [0.67, 7.9, 4.54], [7.49, 7.43, 2.85], [5.63, 5.52, 4.09], [10.14, 3.14, 11.27], [10.2, 4.09, 5.76], [5.63, 5.66, 9.83], [7.26, 0.87, 3.83], [7.84, 10.15, 1.73], [5.62, 5.91, 1.08], [4.85, 8.02, 2.62], [3.67, 6.68, 7.84], [3.09, 6.74, 4.75], [9.45, 3.26, 3.01], [5.78, 2.66, 9.43], [9.61, 8.5, 6.25]], "Ti": [[4.95, 2.3, 6.68], [5.46, 7.78, 5.7], [8.16, 1.32, 9.76], [5.47, 8.9, 8.21], [10.38, 3.53, 8.5], [4.75, 1.96, 3.9], [8.86, 11.1, 6.06], [10.59, 0.16, 9.76], [6.26, 11.46, 6.92], [2.91, 9.58, 1.09], [8.11, 10.15, 8.79], [10.08, 8.72, 9.73], [6.01, 4.74, 7.23], [3.2, 0.22, 5.85], [3.3, 1.37, 1.49], [9.94, 0.41, 3.47], [10.55, 1.22, 7.17], [10.34, 5.9, 10.69], [3.16, 9.52, 4.01], [7.94, 2.37, 7.3], [0.54, 8.33, 7.92], [5.04, 10.85, 2.46], [11.07, 10.32, 0.92], [1.2, 11.28, 2.97], [7.81, 7.16, 10.42], [11.39, 1.98, 4.64], [8.12, 6.14, 5.41], [3.38, 1.3, 8.67], [3.46, 6.84, 11.02]]}}, "density": {"method": "The volume that VASP's r²SCAN gave after the learned potential's quench.", "known_error": "Against 31 measured amorphous metals it was 3% high on average, and its root-mean-square error in a change was 9%.", "g_per_cm3": 10.5}, "resistivity": {"method": "Calculated by the Kubo–Greenwood formula, in r²SCAN without spin, by our plane-wave PAW DFT code, at 500 eV on a shifted 3×3×3 mesh. The formula's delta function is broadened to a half-width of 0.1 eV at 1/e of its height. The conductivity is averaged over the axes. The structure is VASP's relaxed one, with no thermal motion, so the temperature enters only by the Fermi function. Spin–orbit coupling, localisation beyond the cell, and a real sample's impurities, voids and surfaces are left out.", "known_error": "It narrowly missed our bar on 93 measured amorphous metals with under 40% of Mn, Fe and Co. It was about 10% low on average, and the root-mean-square error of the logarithm was 26% (32% among films), against 53% for one constant. By a split made afterwards, the 71 that are based on transition metals give 21% against 28%, with 83% of clearly different pairs in the right order, where our bar is 85%. All ten that measure over 300 µΩ cm came out at 0.4 to 0.7 of that. Only one of the 93 held nitrogen, and none was a boride or phosphide of an early transition metal.", "cautions": ["Some of these results are doubtful; see the notes after them."], "at_300_k_microohm_cm": 178.0, "at_other_broadenings_microohm_cm": {"0.05 eV": 182.0, "0.2 eV": 171.0, "0.4 eV": 161.0}, "notes_on_the_results": {"cautions": ["In this cell, the program found no broadening at which the conductivity is level at 300 K.", "Among the checked alloys that were calculated at 100 to 200 µΩ cm, one constant did as well as this method (22%), so a small difference from another such alloy may not be real."]}}, "density_of_states": {"method": "Our sums over the same levels, in r²SCAN without spin, by our plane-wave PAW DFT code, each broadened by exp(−x²/s²) with s = 0.15 eV, and counting both spins.", "known_error": "It wasn't checked against measurements. A measured Sommerfeld coefficient is larger than the bare one, by the electrons' coupling to vibrations and spins.", "at_the_fermi_level_per_ev_and_atom": 0.74}, "run_times": ["r²SCAN ground state and Kubo–Greenwood sums in our DFT code (101 atoms): 256 s on 16 vCPUs (AMD EPYC)."]}